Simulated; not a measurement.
{"formula": "Na3Gd(CO3)3", "space_group": "Ama2", "property": "Mössbauer parameters", "of": {"nucleus": "155Gd"}, "method": {"name": "r²SCAN", "program": "dft", "known_error": "In our tests its isomer shifts missed 17 measured ones by 0.02 mm/s on average, of a range of 0.7."}, "notes": ["The parameters are for atoms at rest. Velocities are for the γ ray of 86.5 keV. The coupling is eQVzz, for the ground level's tabulated quadrupole moment Q of +1270 mb (Stone, IAEA, INDC(NDS)-0833, 2021).", "The isomer shift is against a source in SmPd₃, from the density at the nucleus by a straight line that is fitted to the measured shifts of 17 sites. Thirteen of those sites are in closely related silicides, and none is in an oxide. In our tests on three metals, Vzz was 0.4 to 1.6 times the measured one.", "Spin–orbit coupling is left out, which can move the gradients at and beside Gd. In our tests it moved some heavy elements' by next to nothing, and Bi's in Bi₂Se₃ by over half.", "The gradients are those of the magnetic state, whose order, uneven filling of the orbitals or slight distortion can give a site a gradient or an asymmetry that the structure's symmetry forbids.", "The remaining notes are on the crystal's structure and ground state.", "The gap in r²SCAN is typically 20 to 30% too narrow, by our tests.", "r²SCAN can choose the wrong magnetic order, or give one to a crystal that really has none."], "caution": "The crystal's structure or ground state is in some doubt; see the notes after the results.", "structure": {"cell": {"a": 9.917, "b": 10.948, "c": 7.088}, "sites": [["Na", "4a", 0, 0, 0], ["Na", "4b", 0.25, 0.0181, 0.3167], ["Na", "4b", 0.25, 0.2955, 0.4301], ["Gd", "4b", 0.25, 0.2279, 0.9291], ["C", "4b", 0.25, 0.0122, 0.702], ["C", "8c", 0.0013, 0.2947, 0.7563], ["O", "4b", 0.25, 0.0097, 0.8864], ["O", "4b", 0.25, 0.1169, 0.6215], ["O", "4b", 0.25, 0.4128, 0.108], ["O", "8c", 0.0119, 0.1935, 0.8447], ["O", "8c", 0.1093, 0.3589, 0.7303], ["O", "8c", 0.1134, 0.1662, 0.1982]], "relaxed_in": "r²SCAN", "starting_structure": "a measured one from the Crystallography Open Database"}, "values": {"sites": {"Gd": {"isomer_shift_mm_per_s": 0.61, "quadrupole_coupling_mm_per_s": -1.27, "Vzz_1e21_V_per_m2": -2.88, "asymmetry": 0.45, "Vzz_axis": "at 84° to its shortest bond (to O)"}}}, "ground_state": {"method": "r²SCAN", "program": "dft", "energy_above_hull_meV_per_atom": 0, "magnetic_order": "ferromagnetic", "kind_of_order_is_decided_in_this_method": false}, "notes_on_the_results": {"notes": ["No hyperfine field is given, since in our tests at Eu and Gd its contact part was 3 to 8 times the whole measured field.", "The remaining notes are on the crystal's structure and ground state.", "The magnetic order is undecided, since the lowest states are too close to rank with confidence.", "The gap depends on the order: in r²SCAN and on the same k-points, another state, with opposed spins and no net moment, has a gap that is 0.06 eV wider."]}, "run_times": {"this_property": ["r²SCAN single point with electric field gradients (32 atoms, 108 k-points, spin-polarised): 54 s on 16 vCPUs (AMD EPYC)."]}}